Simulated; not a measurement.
{"material": "amorphous SiO₂/largely crystalline HfO₂ with an oxide layer of 75% Sn and 25% Ti", "family": "dipole layers between amorphous silica and largely crystalline hafnia", "design": {"dopant": "Ti", "codopant": "Sn", "share": 75}, "added_cations_1e14_per_cm2": {"Sn": 5.44, "Ti": 1.81}, "method": "Learned potentials made this structure. NEP89 quenched the two films, and PET-MAD relaxed them, and then, with every mass set to 25 u, melted the middle of the stack at 5000 K, held it at 3200 K for 4.5 ps, cooled it to 1400 K in 9 ps and then to 100 K, and relaxed it. r²SCAN at 500 eV (PAW, Γ point, dipole correction) then relaxed it for up to 12 steps, towards 0.12 eV/Å. Atoms tagged 0 stayed where the potentials put them, and those tagged 2 moved as one body. The undoped stacks' and crystalline oxides' values were calculated beforehand in the DFT code, with the same PAW files. A threshold shift is the vacuum step of a blank, which is the same stack with a layer of HfO₂, less this stack's.", "check_against_measurements": "This method missed its check: for six elements, differences between mean shifts were 0.32 V off, where 0.25 was allowed and predicting no change gives 0.44. That supports a large change's direction, and not its size. The other quantities are unchecked. No measured shift was compared for Sn. Measured with Ti alone, in other stacks: about +0.25 V for 1 nm of its oxide (Maeng et al., Applied Physics Letters 96, 082905, 2010).", "limits": "There is no silicon channel, gate metal or fixed charge, and the layer was put at the interface by hand. The potentials have no explicit long-range electrostatics. PET-MAD's energies favour large dipoles more than r²SCAN's do, so it probably exaggerates differences between layers. The slab's free faces can set its gap. The melt's height is fixed by an assumed volume for each oxide, which the added thickness mostly repeats.", "note": "This is one small glass. Its step scatters from glass to glass by 0.6 to 1.2 V, depending on the layer, so only the mean of many is a prediction. A state's shares are as the DFT code divides it among the atoms, and another division would give other shares.", "zero_of_the_shifts": "The blank only adds HfO₂ to HfO₂, which should shift nothing, yet its vacuum step lies 0.26 ± 0.05 V from that of the stack with no layer, for an unknown cause. So the zero of these shifts is unsure by about that much, and those from the blank were mostly more negative than the measured ones. This layer's mean shift is negative from the blank and positive from the stack with no layer, so the calculation doesn't show which way it moves a threshold.", "threshold_shift_of_all_cells_V": {"mean": -0.177, "standard_error": 0.064, "cells": 120, "mean_from_the_stack_with_no_layer": 0.059}, "r2SCAN": {"vacuum_step_hafnia_less_silica_eV": -1.207, "slab_gap_eV": 2.678, "highest_filled_state_shares": {"O": 0.96, "Si": 0.0, "Hf": 0.03, "Sn": 0.0, "Ti": 0.0}, "lowest_empty_state_shares": {"O": 0.55, "Si": 0.02, "Hf": 0.05, "Sn": 0.35, "Ti": 0.02}, "threshold_shift_V": -0.401, "largest_force_left_eV_per_angstrom": 0.095, "dopants": {"Sn": {"effective_coordination_number": 4.82, "oxygen_bond_angstrom": 2.007, "share_of_its_oxygens_on_Si": 0.24, "share_of_its_oxygens_on_Hf": 0.57}, "Ti": {"effective_coordination_number": 4.4, "oxygen_bond_angstrom": 1.872, "share_of_its_oxygens_on_Si": 0.25, "share_of_its_oxygens_on_Hf": 0.5}}, "Si_O_Si_bridges": 43, "oxygens_on_one_Si": 10, "O_O_bonds": 0}, "structure_from_the_learned_potentials": {"cell_angstrom": [10.5, 10.5, 29.0], "elements": "O O O Si O Si O Si O O O Si Si O Si O Si O O Si O O O Si Si O O O Si Si O Si O Si O Si O Si O Si O O Si O Si O O O O Si O O O O O O O O O O Si O Si O Si O O O O O Si O Hf Hf O Hf O O O O O O Hf O Hf Hf O Hf O Hf O O O O O Hf Hf Hf O O Hf O Hf O O O O Hf Hf O O O Hf O O O Hf O O Hf O O O Hf O O O O O O Hf O Hf O O O Hf O O Hf O O Hf O O O O O Sn O O Ti Sn O Sn O Sn Sn O O Sn O O O Ti O O O", "tags": "111010011010001111101001000000111001010101100100101101010011110010001110222112122122121111221112111212121121212122121122212221212111212212121221111111111111111111111111", "positions_angstrom": [[2.667, 5.767, 9.932], [4.91, 9.406, 14.765], [4.56, 0.171, 9.761], [3.048, 6.274, 8.43], [5.69, 5.543, 9.614], [3.704, 4.766, 5.965], [3.866, 1.414, 7.475], [3.447, 0.173, 10.965], [0.859, 8.354, 12.024], [5.513, 8.206, 5.35], [6.401, 5.305, 12.029], [8.765, 9.824, 6.283], [5.03, 0.634, 8.292], [2.208, 0.648, 5.526], [2.308, 8.426, 12.87], [6.741, 0.088, 11.103], [5.651, 7.082, 9.007], [8.611, 8.66, 11.499], [8.382, 1.604, 9.822], [8.962, 6.721, 6.474], [6.025, 6.982, 14.557], [8.94, 5.704, 7.754], [10.147, 10.12, 5.438], [2.459, 4.538, 10.96], [7.987, 1.631, 8.27], [7.657, 6.452, 5.504], [0.04, 3.918, 8.911], [5.44, 9.821, 7.401], [5.764, 9.775, 5.794], [8.961, 4.293, 8.55], [3.772, 1.462, 11.894], [7.028, 8.984, 11.277], [0.512, 1.487, 8.719], [3.611, 1.467, 5.875], [2.461, 5.691, 5.362], [6.219, 8.628, 14.266], [8.666, 0.412, 7.473], [9.708, 1.712, 12.377], [1.766, 6.825, 7.609], [0.903, 10.448, 9.021], [6.324, 6.992, 7.548], [8.084, 4.521, 9.911], [7.252, 1.634, 10.995], [6.371, 1.542, 8.342], [6.106, 6.777, 5.942], [10.102, 0.139, 12.391], [8.414, 3.063, 7.62], [5.112, 5.533, 5.539], [2.112, 0.149, 10.068], [1.471, 6.856, 6.0], [6.385, 8.116, 10.039], [10.325, 9.598, 9.877], [4.819, 0.511, 5.198], [3.774, 4.324, 11.961], [8.879, 8.308, 6.879], [6.248, 2.939, 10.811], [3.632, 4.993, 7.586], [3.628, 3.132, 5.553], [3.282, 9.447, 11.998], [0.016, 2.386, 11.159], [10.137, 9.28, 11.472], [6.236, 8.531, 12.627], [1.202, 9.896, 5.945], [1.726, 8.403, 5.465], [6.6, 4.575, 10.599], [1.096, 9.805, 7.549], [4.09, 7.516, 8.629], [7.354, 10.024, 5.466], [8.096, 1.901, 12.332], [2.227, 3.181, 10.078], [0.705, 2.717, 9.742], [10.402, 6.494, 5.732], [4.162, 9.428, 23.368], [9.419, 9.424, 23.38], [5.309, 0.676, 23.802], [6.259, 9.276, 18.511], [1.661, 3.97, 20.197], [0.383, 2.424, 21.983], [6.764, 7.584, 20.055], [5.635, 5.927, 21.983], [5.305, 4.178, 23.797], [4.463, 4.429, 14.395], [4.158, 5.925, 23.367], [8.165, 2.424, 21.797], [8.456, 3.271, 16.478], [1.5, 0.676, 22.265], [1.168, 5.763, 14.588], [2.451, 5.92, 19.576], [1.718, 9.131, 17.769], [6.839, 2.42, 19.379], [0.386, 9.425, 21.984], [8.16, 5.927, 21.796], [9.688, 4.54, 19.855], [4.901, 1.9, 14.967], [6.71, 4.311, 20.159], [1.495, 7.674, 22.261], [4.86, 5.938, 13.126], [3.135, 2.543, 19.481], [1.511, 5.687, 17.882], [2.869, 0.68, 23.74], [2.763, 9.27, 19.388], [0.062, 7.67, 23.795], [5.543, 5.943, 19.044], [5.305, 7.676, 23.798], [8.966, 5.389, 16.112], [4.966, 1.923, 19.406], [8.123, 0.676, 23.758], [7.036, 6.197, 16.283], [4.16, 2.425, 23.369], [7.124, 0.384, 20.026], [2.908, 5.922, 21.778], [8.817, 2.522, 18.37], [1.496, 4.174, 22.262], [2.914, 9.436, 21.78], [0.193, 3.539, 16.039], [5.64, 9.428, 21.988], [10.395, 2.698, 19.651], [4.027, 7.292, 19.256], [2.866, 4.177, 23.736], [9.417, 2.421, 23.379], [0.38, 5.922, 21.979], [10.06, 2.584, 13.68], [8.12, 7.676, 23.753], [6.75, 4.176, 22.279], [0.062, 4.172, 23.797], [2.519, 0.475, 16.004], [2.913, 2.423, 21.779], [9.594, 7.816, 19.772], [2.866, 7.678, 23.73], [3.521, 2.852, 17.205], [9.033, 9.715, 19.906], [1.923, 8.861, 14.38], [9.414, 5.922, 23.378], [6.929, 4.282, 15.46], [8.119, 4.175, 23.753], [8.169, 9.433, 21.797], [8.621, 6.144, 19.821], [0.066, 0.673, 23.8], [1.685, 7.704, 20.206], [6.755, 0.677, 22.282], [4.333, 9.864, 18.166], [5.639, 2.426, 21.989], [6.75, 7.677, 22.28], [8.315, 9.638, 18.017], [2.215, 2.797, 14.342], [2.378, 0.671, 20.026], [8.196, 1.559, 15.599], [6.565, 2.898, 17.475], [4.506, 0.205, 16.196], [4.046, 4.62, 19.439], [1.194, 4.75, 11.937], [8.312, 10.366, 16.177], [0.354, 5.922, 16.361], [6.237, 7.756, 17.337], [0.777, 4.086, 13.748], [3.286, 7.086, 12.858], [3.94, 2.722, 13.344], [5.142, 3.592, 16.217], [10.136, 0.761, 20.162], [7.613, 9.118, 14.941], [1.744, 2.283, 16.352], [7.544, 5.735, 18.202], [1.298, 2.305, 18.295], [10.46, 7.832, 16.2], [1.047, 9.253, 16.045], [10.189, 10.481, 16.051], [5.232, 5.427, 17.066], [6.373, 0.123, 16.931]]}, "structure_after_r2SCAN": {"cell_angstrom": [10.5, 10.5, 29.0], "elements": "O O O Si O Si O Si O O O Si Si O Si O Si O O Si O O O Si Si O O O Si Si O Si O Si O Si O Si O Si O O Si O Si O O O O Si O O O O O O O O O O Si O Si O Si O O O O O Si O Hf Hf O Hf O O O O O O Hf O Hf Hf O Hf O Hf O O O O O Hf Hf Hf O O Hf O Hf O O O O Hf Hf O O O Hf O O O Hf O O Hf O O O Hf O O O O O O Hf O Hf O O O Hf O O Hf O O Hf O O O O O Sn O O Ti Sn O Sn O Sn Sn O O Sn O O O Ti O O O", "tags": "111010011010001111101001000000111001010101100100101101010011110010001110222112122122121111221112111212121121212122121122212221212111212212121221111111111111111111111111", "positions_angstrom": [[2.66, 5.791, 9.92], [5.114, 9.378, 14.659], [4.606, 0.116, 9.738], [3.048, 6.274, 8.43], [5.691, 5.553, 9.62], [3.704, 4.766, 5.965], [3.866, 1.414, 7.475], [3.481, 0.164, 10.909], [0.893, 8.383, 11.989], [5.513, 8.206, 5.35], [6.49, 5.313, 11.999], [8.765, 9.824, 6.283], [5.03, 0.634, 8.292], [2.208, 0.648, 5.526], [2.382, 8.395, 12.76], [6.781, 0.097, 11.102], [5.652, 7.088, 8.996], [8.658, 8.687, 11.468], [8.4, 1.62, 9.815], [8.962, 6.721, 6.474], [6.165, 6.94, 14.439], [8.94, 5.704, 7.754], [10.147, 10.12, 5.438], [2.505, 4.536, 10.911], [7.987, 1.631, 8.27], [7.657, 6.452, 5.504], [0.04, 3.918, 8.911], [5.44, 9.821, 7.401], [5.764, 9.775, 5.794], [8.961, 4.293, 8.55], [3.804, 1.455, 11.807], [7.081, 8.99, 11.203], [0.544, 1.512, 8.674], [3.611, 1.467, 5.875], [2.461, 5.691, 5.362], [6.384, 8.567, 14.142], [8.666, 0.412, 7.473], [9.753, 1.755, 12.381], [1.766, 6.825, 7.609], [0.922, 10.481, 9.001], [6.324, 6.992, 7.548], [8.09, 4.506, 9.905], [7.288, 1.641, 10.998], [6.371, 1.542, 8.342], [6.106, 6.777, 5.942], [10.132, 0.17, 12.424], [8.414, 3.063, 7.62], [5.112, 5.533, 5.539], [2.148, 0.17, 10.019], [1.471, 6.856, 6.0], [6.445, 8.14, 9.957], [10.34, 9.672, 9.883], [4.819, 0.511, 5.198], [3.859, 4.344, 11.856], [8.879, 8.308, 6.879], [6.256, 2.935, 10.837], [3.632, 4.993, 7.586], [3.628, 3.132, 5.553], [3.337, 9.43, 11.917], [0.081, 2.351, 11.138], [10.171, 9.328, 11.47], [6.278, 8.462, 12.512], [1.202, 9.896, 5.945], [1.726, 8.403, 5.465], [6.614, 4.572, 10.58], [1.096, 9.805, 7.549], [4.09, 7.516, 8.629], [7.354, 10.024, 5.466], [8.142, 1.931, 12.32], [2.267, 3.191, 10.015], [0.739, 2.725, 9.716], [10.402, 6.494, 5.732], [4.646, 9.447, 23.075], [9.902, 9.442, 23.087], [5.792, 0.694, 23.509], [6.612, 9.227, 18.286], [2.104, 4.002, 19.907], [0.866, 2.442, 21.69], [7.224, 7.598, 19.775], [6.118, 5.946, 21.69], [5.788, 4.196, 23.504], [4.658, 4.423, 14.266], [4.642, 5.943, 23.074], [8.648, 2.442, 21.504], [8.842, 3.21, 16.116], [1.983, 0.694, 21.972], [1.562, 5.762, 14.478], [2.91, 5.926, 19.302], [1.958, 9.256, 17.64], [7.272, 2.419, 19.081], [0.869, 9.443, 21.692], [8.643, 5.945, 21.503], [10.136, 4.582, 19.507], [5.233, 1.887, 14.7], [7.172, 4.322, 19.855], [1.978, 7.692, 21.968], [4.946, 5.986, 13.042], [3.578, 2.557, 19.231], [1.961, 5.746, 17.603], [3.352, 0.698, 23.448], [3.144, 9.306, 19.16], [0.545, 7.688, 23.502], [5.986, 5.938, 18.768], [5.788, 7.694, 23.505], [9.364, 5.361, 15.731], [5.397, 1.92, 19.1], [8.606, 0.694, 23.465], [7.438, 6.185, 15.998], [4.643, 2.443, 23.077], [7.548, 0.402, 19.756], [3.391, 5.94, 21.485], [9.243, 2.531, 18.051], [1.979, 4.192, 21.97], [3.397, 9.454, 21.487], [0.559, 3.503, 15.88], [6.123, 9.447, 21.695], [10.801, 2.719, 19.364], [4.491, 7.293, 18.999], [3.348, 4.195, 23.443], [9.9, 2.439, 23.087], [0.863, 5.941, 21.687], [10.082, 2.723, 13.636], [8.603, 7.694, 23.46], [7.234, 4.194, 21.986], [0.545, 4.191, 23.504], [2.84, 0.455, 15.775], [3.396, 2.441, 21.486], [10.037, 7.842, 19.478], [3.349, 7.696, 23.437], [3.936, 2.776, 16.932], [9.442, 9.731, 19.594], [2.094, 8.808, 14.288], [9.897, 5.94, 23.086], [7.297, 4.272, 15.158], [8.602, 4.193, 23.46], [8.652, 9.451, 21.504], [9.067, 6.176, 19.52], [0.549, 0.691, 23.507], [2.136, 7.696, 19.925], [7.238, 0.695, 21.989], [4.686, 9.849, 17.927], [6.122, 2.444, 21.696], [7.233, 7.695, 21.987], [8.636, 9.618, 17.742], [2.416, 2.746, 14.12], [2.775, 0.698, 19.803], [8.432, 1.473, 15.309], [6.986, 2.9, 17.186], [4.82, 0.258, 16.013], [4.492, 4.605, 19.154], [1.24, 4.727, 11.883], [8.572, 10.312, 15.921], [0.682, 6.02, 16.196], [6.611, 7.727, 17.103], [0.962, 4.097, 13.72], [3.342, 7.06, 12.69], [4.169, 2.741, 13.171], [5.535, 3.585, 15.963], [10.517, 0.781, 19.86], [7.834, 9.007, 14.725], [2.108, 2.254, 16.134], [8.006, 5.768, 17.887], [1.735, 2.295, 18.068], [10.645, 7.89, 16.128], [1.285, 9.301, 15.922], [10.477, 10.541, 15.85], [5.659, 5.401, 16.825], [6.7, 0.116, 16.711]]}, "run_times": ["melt and quench of 2 cells with the learned potential PET-MAD, 64 runs (168 atoms): 2,033 to 5,583 s each on 4 vCPUs (AMD EPYC, Intel Xeon).", "r²SCAN relaxation, 127 runs (168 atoms): 109 to 1,089 s each on 16 vCPUs (AMD EPYC, Intel Xeon).", "HSE06 single point, 3 runs (168 atoms): 490 to 1,494 s each on 16 vCPUs (AMD EPYC, Intel Xeon)."]}